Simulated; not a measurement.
{"formula": "Sr2ZnInO5", "space_group": "Cmc2_1", "property": "Bader charges", "method": {"name": "r²SCAN, with Bader's analysis of the density", "program": "our DFT code", "known_error": "In our tests on over 100 crystals, our DFT code's and VASP's mean charges of an element differed by 0.01 e in the median, and by about 0.3 e at most, in perchlorates, where our DFT code's match a calculation with all the electrons."}, "notes": ["Sites are numbered by element in the order of the structure's list, and are given only where an element's atoms differ by 0.05 e or more.", "A Bader charge is not an oxidation state: in a salt it's usually smaller, and in an alloy it also counts how the atoms share the space.", "Our own script averages the atoms' charges, and gives any maximum of the density on a bond between two like atoms of a non-metal or metalloid to those atoms.", "The remaining notes are on the crystal's structure and ground state.", "Where the moments lie on non-metals, the gap in r²SCAN can be far narrower than a hybrid functional's.", "r²SCAN can choose the wrong magnetic order, or give one to a crystal that really has none."], "caution": "The crystal's structure or ground state is in some doubt; see the notes after the results.", "structure": {"cell": {"a": 3.423, "b": 13.757, "c": 10.379}, "sites": [["Sr", "4a", 0, 0.1191, 0], ["Sr", "4a", 0, 0.1303, 0.3854], ["Zn", "4a", 0, 0.4903, 0.2047], ["In", "4a", 0, 0.2006, 0.6751], ["O", "4a", 0, 0.0445, 0.6332], ["O", "4a", 0, 0.295, 0.0377], ["O", "4a", 0, 0.3202, 0.3162], ["O", "4a", 0, 0.3569, 0.6946], ["O", "4a", 0, 0.4873, 0.3944]], "relaxed_in": "r²SCAN", "starting_structure": "a calculated one from the Alexandria database"}, "values": {"mean_charges_e": {"Sr": 1.59, "Zn": 1.27, "In": 1.87, "O": -1.26}, "charges_of_unlike_sites_e": {"O1": -1.3, "O2": -1.38, "O3": -1.16, "O4": -1.41, "O5": -1.07}, "mean_basin_volumes_Å3": {"Sr": 15.6, "Zn": 9.8, "In": 12.2, "O": 13.8}}, "ground_state": {"method": "r²SCAN", "program": "our DFT code", "energy_above_hull_meV_per_atom": 97, "magnetic_order": "ferromagnetic", "kind_of_order_is_decided_in_this_method": false}, "notes_on_the_results": {"notes": ["The remaining notes are on the crystal's structure and ground state.", "The magnetic order is undecided, since the lowest states are too close to rank with confidence.", "The gap depends on the order: in r²SCAN and on the same k-points, another state, with opposed spins and no net moment, has a gap that is 0.16 eV wider."]}, "run_times": {"this_property": ["Our DFT code, r²SCAN single point with Bader charges (18 atoms, 180 k-points, spin-polarised): 38 s on 16 vCPUs (AMD EPYC)."]}}